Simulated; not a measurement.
{"formula": "GaAs", "space_group": "F-43m", "property": "the optical frequencies, with the atoms that move in each", "method": {"name": "lattice dynamics at Γ, starting from the crystal as relaxed in revTPSS", "program": "VASP 6.6.1", "run_in": "revTPSS", "as_run": ["VASP calculated the vibrations at Γ from displacements in revTPSS, for the relaxed crystal."], "in_general": "The harmonic frequencies at the zone centre of the primitive cell are calculated in the ground state's own method and magnetic order, for a metal or an insulator. They leave out the longitudinal shift, anharmonicity and the rest of the zone, so they can't show that a crystal is stable. Against 15 or more crystals' measurements, r²SCAN's and HSE06's highest frequency was typically 2 or 3% off, more if soft. Our DFT code gives the force constants, or VASP the forces on displaced atoms, from which our own scripts take them. The scripts impose the crystal's symmetry and the acoustic sum rule, and find the modes."}, "notes": ["VASP calculated the vibrations at Γ from displacements in revTPSS, for the relaxed crystal."], "structure": {"cell": {"a": 5.675}, "sites": [["Ga", "4a", 0, 0, 0], ["As", "4c", 0.25, 0.25, 0.25]], "relaxed_in": "revTPSS", "starting_structure": "a measured one from the Crystallography Open Database"}, "values": {"lowest_optical_vibration_at_Γ_in_cm⁻¹": 259, "highest_vibration_at_Γ_without_the_longitudinal_shift_in_cm⁻¹": 259}, "notes_on_the_results": {"notes": ["Optical vibrations at Γ in cm⁻¹: 259 (×3). Its kinetic energy is 52% Ga and 48% As. In a polar crystal these are the transverse frequencies.", "Each element's frequency in cm⁻¹, if one of its atoms moved in every primitive cell, all in step, with the other atoms held, as a root mean square over sites and directions: Ga 186 and As 180. The root mean square of all the frequencies at Γ, with the three acoustic ones as zero, is 183 cm⁻¹."]}, "run_times": {"this_calculation": ["VASP, revTPSS forces in one displaced cell for Γ phonons, 4 runs (2 atoms, 9×9×9 k-mesh): 17 to 66 s each on 16 vCPUs, summing to 2.9 min."]}}